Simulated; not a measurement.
{"formula": "AgCu2SbS4", "space_group": "I-42m", "property": "Seebeck coefficient against doping and temperature", "of": {"carriers": "holes"}, "method": {"name": "Boltzmann equation at a constant relaxation time, on r²SCAN's bands with spin–orbit coupling", "program": "The DFT code and BoltzTraP2 26.3.1", "known_error": "In our tests on six undoped semimetals at 300 K, it had the wrong sign in four, and missed the measured coefficients by 9 to 177 μV/K. In later tests with the DFT code on ScAs and WSi₂, whose bands overlap by over 1 eV, it had the right signs, and missed their small coefficients by up to 7 μV/K. In our tests on 18 doped crystals with gaps under 1 eV in r²SCAN, it missed 76 measured coefficients by 24 μV/K in the median, and nine in ten by under 100."}, "notes": ["BoltzTraP2 interpolated the bands from 181 k-points that symmetry leaves distinct, and misses further points near the edges by about 4 meV.", "The undoped values hang on the gap, and the coefficient above all on the assumption that electrons and holes have the same relaxation time.", "Each mass is that of one parabolic band with as many holes and the same conductivity or Seebeck coefficient. Those are of the holes alone, and count the undoped crystal's own among them.", "The values without an axis are for grains of all orientations side by side.", "While one sign of carrier conducts, the coefficient depends on how the relaxation time changes with energy, and not on its length. The second set of values has scattering in proportion to the density of states, which in doped crystals missed measurements by more, nearly always falling short, and sometimes had the wrong sign.", "Doping only moves the Fermi level in the static crystal's bands, which is crude at 10²¹ per cm³. Phonon drag and polarons are left out, and whether the crystal can be so doped or so heated isn't calculated.", "The remaining notes are on the crystal's structure and ground state.", "r²SCAN puts Cu's and Ag's filled d levels too high, so such a compound's gap is typically 0.6 to 1.1 eV too narrow, and can close."], "caution": "Some of these results are doubtful; see the notes after them.", "values": {"net_doping_per_cm3": [1e+18, 1e+19, 1e+20, 1e+21], "seebeck_coefficient_microvolt_per_K": {"300 K": [-19, 198, 162, 66], "600 K": [-32, 45, 238, 123], "900 K": [-4, 18, 185, 163]}, "seebeck_coefficient_with_scattering_by_density_of_states_microvolt_per_K": {"300 K": [-63, -127, -55, 29], "600 K": [-29, -47, -119, 13], "900 K": [-19, -24, -66, -56]}, "seebeck_coefficient_by_axis_microvolt_per_K": {"a": {"300 K": [5, 238, 166, 67], "600 K": [-21, 70, 248, 125], "900 K": [-3, 22, 198, 166]}, "c": {"300 K": [-41, 146, 154, 64], "600 K": [-46, 11, 217, 119], "900 K": [-6, 12, 160, 156]}}, "conductivity_over_relaxation_time_1e18_per_ohm_m_s": {"300 K": [0.43, 0.59, 3.7, 30], "600 K": [1.5, 1.4, 3.6, 28], "900 K": [3.4, 3.4, 4.3, 26]}, "conductivity_over_relaxation_time_by_axis_1e18_per_ohm_m_s": {"a": {"300 K": [0.31, 0.5, 3.7, 31], "600 K": [1.3, 1.2, 3.5, 29], "900 K": [3.2, 3.2, 4.2, 26]}, "c": {"300 K": [0.66, 0.76, 3.8, 29], "600 K": [2.0, 1.8, 3.7, 27], "900 K": [3.8, 3.8, 4.5, 24]}}, "undoped_seebeck_coefficient_microvolt_per_K": {"300 K": -55, "600 K": -40, "900 K": -6}, "undoped_seebeck_coefficient_with_scattering_by_density_of_states_microvolt_per_K": {"300 K": -49, "600 K": -27, "900 K": -18}, "undoped_seebeck_coefficient_by_axis_microvolt_per_K": {"a": {"300 K": -45, "600 K": -31, "900 K": -5}, "c": {"300 K": -66, "600 K": -52, "900 K": -8}}, "undoped_conductivity_over_relaxation_time_1e18_per_ohm_m_s": {"300 K": 0.48, "600 K": 1.5, "900 K": 3.4}, "undoped_conductivity_over_relaxation_time_by_axis_1e18_per_ohm_m_s": {"a": {"300 K": 0.34, "600 K": 1.3, "900 K": 3.3}, "c": {"300 K": 0.75, "600 K": 2.0, "900 K": 3.8}}, "undoped_carriers_of_each_sign_per_cm3": {"300 K": 1.3e+18, "600 K": 9.1e+18, "900 K": 4e+19}, "fermi_level_below_the_valence_band_top_eV": {"300 K": [-0.05, -0.01, 0.07, 0.21], "600 K": [-0.11, -0.09, 0.02, 0.19], "900 K": [-0.14, -0.13, -0.05, 0.16]}, "conductivity_mass_in_electron_masses": {"300 K": [0.56, 0.6, 0.75, 0.93], "600 K": [0.8, 0.81, 0.85, 1.0], "900 K": [0.96, 0.97, 0.98, 1.1]}, "seebeck_mass_in_electron_masses": {"300 K": [0.9, 0.98, 1.5, 2.3], "600 K": [1.7, 1.7, 1.9, 2.3], "900 K": [2.1, 2.1, 2.1, 2.3]}, "highest_power_factor_over_relaxation_time_1e10_W_per_m_K2_s": {"300 K": 14, "600 K": 43, "900 K": 68}, "doping_at_that_power_factor_per_cm3": {"300 K": 5e+20, "600 K": 1e+21, "900 K": 1e+21}, "seebeck_coefficient_at_that_power_factor_microvolt_per_K": {"300 K": 92, "600 K": 123, "900 K": 163}, "with_a_coefficient_of_at_least_100_microvolt_per_K": {"highest_power_factor_over_relaxation_time_1e10_W_per_m_K2_s": {"300 K": 14}, "doping_at_that_power_factor_per_cm3": {"300 K": 4e+20}, "seebeck_coefficient_at_that_power_factor_microvolt_per_K": {"300 K": 101}}, "gap_of_these_bands_eV": 0.01}, "structure": {"cell": {"a": 5.579, "c": 10.71}, "sites": [["Ag", "2a", 0, 0, 0], ["Cu", "4d", 0, 0.5, 0.25], ["Sb", "2b", 0, 0, 0.5], ["S", "8i", 0.2402, 0.2402, 0.3603]], "relaxed_in": "r²SCAN", "starting_structure": "a calculated one from the Alexandria database"}, "ground_state": {"method": "r²SCAN", "program": "dft", "energy_above_hull_meV_per_atom": 18, "magnetic_order": "none"}, "notes_on_the_results": {"notes": ["The undoped crystal's own electrons and holes change the coefficient by 10 μV/K or more up to 10¹⁹ per cm³ at 300 K, up to 10²⁰ at 600 K and up to 10²⁰ at 900 K, and the second set's often at heavier doping and lower temperature too. Those values, of which some even have their sign reversed, hang on the gap, and on giving electrons and holes the same relaxation time. r²SCAN usually makes a gap too narrow. HSE06 gives these bands a gap of 0.72 eV.", "The bands have next to no gap or overlap, against a gap or overlap of under 0.05 eV without spin–orbit coupling. A narrow gap or an overlap can change much with the method, and these results with it.", "Within 0.3 eV of their top, the valence bands have maxima at Γ (one valley), at Γ (one valley, 0.09 eV lower) and at Γ (one valley, 0.12 eV lower).", "If the real crystal has a gap, even HSE06 may leave it too narrow or closed, since the structure was relaxed without one, which can move the bonds that set it.", "The highest power factor is sought among the dopings of 10¹⁷ to 10²¹ per cm³ that give the coefficient the carriers' own sign, and leave the Fermi level within 0.5 eV of the gap. At 600 and 900 K it is still rising at one of those limits. At 300 K its coefficient is under 100 μV/K in size, so the carriers' own conduction of heat would leave a poor thermoelectric."]}, "run_times": {"this_property": ["r²SCAN+SOC single point with band energies, 4 runs (8 atoms, 392 k-points): from 22 s (bands at 30 k-points) to 33 s (bands at 86 k-points) on 16 vCPUs (AMD EPYC), summing to 1.9 min.", "BoltzTraP2, band interpolation and Boltzmann transport (8 atoms, 10 bands, 181 irreducible k-points): 14 s on 4 vCPUs (AMD EPYC).", "BoltzTraP2, band interpolation and search for valleys (8 atoms, 10 bands, 181 irreducible k-points): 15 s on 4 vCPUs (AMD EPYC).", "Together these used 32 vCPU-minutes."]}}